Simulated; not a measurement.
{"formula": "LiAc2NbO6", "space_group": "P2_1/c", "property": "effective masses", "method": {"name": "r²SCAN without spin–orbit coupling or phonons, as the bare bands' conductivity masses, averaged over each edge's carriers at 300 K", "program": "The DFT code and BoltzTraP2 26.3.1"}, "notes": ["A carrier's mass is the harmonic mean over directions.", "The distance to the next band is the least at one k-point, among the states within 0.1 eV of the edge.", "Spin–orbit coupling on its heavy atoms can change the masses markedly.", "Coordinates of k are in the reciprocal axes of the conventional cell.", "The remaining notes are on the crystal's structure and ground state.", "In a wide-gap oxide of Ti, V, Nb, Ta, Mo or W, the gap in r²SCAN is typically 0 to 15% below the measured edge of absorption, by our tests."], "caution": "Some of these results are doubtful; see the notes after them.", "structure": {"cell": {"a": 5.753, "b": 5.764, "c": 9.936, "beta": 125.39}, "sites": [["Li", "2a", 0, 0, 0], ["Ac", "4e", 0.2436, 0.0321, 0.7488], ["Nb", "2d", 0.5, 0, 0.5], ["O", "4e", 0.1904, 0.2052, 0.463], ["O", "4e", 0.2568, 0.7256, 0.4601], ["O", "4e", 0.333, 0.0172, 0.2603]], "relaxed_in": "r²SCAN", "starting_structure": "a calculated one from the Alexandria database"}, "values": {"electron_mass_mₑ": 2.1, "electron_masses_by_direction_mₑ": {"along b": 1.5, "at 20° from the normal to the bc plane": 2.4, "along [10−1]": 2.9}, "electron_density_of_states_mass_mₑ": 2.0, "effective_density_of_conduction_states_at_300_K_per_cm3": 7e+19, "conduction_bottom_at": "Γ", "distance_to_the_next_conduction_band_eV": 0.17, "hole_mass_mₑ": 4.6, "hole_masses_by_direction_mₑ": {"along b": 4.2, "at 15° from c": 4.3, "at 15° from the normal to the bc plane": 5.6}, "hole_density_of_states_mass_mₑ": 7.6, "effective_density_of_valence_states_at_300_K_per_cm3": 5.3e+20, "valence_top_at": "zone-boundary point k = (0.5, 0, −1)", "distance_to_the_next_valence_band_eV": 0.0}, "ground_state": {"method": "r²SCAN", "program": "dft", "energy_above_hull_meV_per_atom": 0, "magnetic_order": "none"}, "notes_on_the_results": {"on_the_method": {"known_error": "We have no test on bands as narrow as its holes', whose masses depend strongly on the functional, and whose real carriers often hop as small polarons, while in our tests the electrons' masses of 12 semiconductors were 8% off HSE06's."}}, "run_times": {"this_property": ["r²SCAN single point with band energies, 5 runs (20 atoms, 36 k-points): from 11 s (bands at 63 k-points) to 91 s (bands at 320 k-points) on 16 vCPUs, summing to 4.5 min.", "r²SCAN single point with band energies (20 atoms, 36 k-points, bands at 10 k-points): 24 s on 4 vCPUs (Intel Xeon).", "BoltzTraP2, band interpolation and Boltzmann transport (20 atoms, 12 bands, 585 irreducible k-points): 24 s on 4 vCPUs (Intel Xeon).", "Together these used 75 vCPU-minutes."]}}